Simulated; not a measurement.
{"formula": "Cu5Al", "space_group": "Cmmm", "property": "plasma frequency and Fermi velocity", "method": {"name": "r²SCAN", "program": "The DFT code and BoltzTraP2 26.3.1", "known_error": "In our tests on 28 metals, its plasma frequencies missed the measured ones by 13% in the median and were mostly too high, most of all in the magnets Fe and FeSn, at 1.7 and 2.6 times the measured."}, "notes": ["BoltzTraP2 interpolated the bands from 3284 irreducible k-points. The sums over the Fermi surface are at 300 K, without spin–orbit coupling. The plasma frequency is Drude's, unscreened. All electrons are taken to have one mean free path λ, which isn't calculated. Correlations that make electrons heavier are left out."], "values": {"plasma_frequency_eV": 8.21, "rms_fermi_velocity_1e5_m_per_s": 10.4, "resistivity_times_mean_free_path_1e-16_ohm_m2": 7.78, "lowest_plasma_frequency_eV": 7.82, "highest_plasma_frequency_eV": 8.52, "resistivity_times_mean_free_path_along_best_axis_1e-16_ohm_m2": 7.17, "resistivity_times_mean_free_path_along_worst_axis_1e-16_ohm_m2": 8.71}, "structure": {"cell": {"a": 3.629, "b": 10.814, "c": 3.627}, "sites": [["Cu", "2a", 0, 0, 0], ["Cu", "4i", 0, 0.3313, 0], ["Cu", "4j", 0, 0.1665, 0.5], ["Al", "2c", 0.5, 0, 0.5]], "relaxed_in": "r²SCAN", "starting_structure": "a calculated one from the Alexandria database"}, "ground_state": {"method": "r²SCAN", "program": "dft", "energy_above_hull_meV_per_atom": 9, "magnetic_order": "none"}, "notes_on_the_results": {"notes": ["The plasma frequency is 8.52 eV along a, 8.28 along c and 7.82 along b, with a root mean square of 8.21. On their own k-mesh, these sums have 0.28 states per eV and atom at the Fermi level.", "The resistivity times λ is 7.17 × 10⁻¹⁶ Ω m² along a, 7.61 along c and 8.71 along b, with a harmonic mean of 7.78.", "The remaining notes are on the crystal's structure and ground state.", "The crystal lies 9 meV per atom above another structure of this formula, one from Alexandria in space group P-62m."]}, "run_times": {"this_property": ["r²SCAN single point with band energies, 4 runs (6 atoms, 648 k-points): from 17 s to 28 s (both of those: bands at 320 k-points) on 4 vCPUs (Intel Xeon), summing to 83 s.", "r²SCAN single point with band energies, 5 runs (6 atoms, 648 k-points): from 8 s (bands at 1,095 k-points) to 11 s (bands at 1,094 k-points) on 16 vCPUs, summing to 51 s.", "BoltzTraP2, band interpolation and Boltzmann transport, 3 runs (6 atoms, 4 bands): from 6 s (170 irreducible k-points) to 10 s (1,156 irreducible k-points) on 4 vCPUs (AMD EPYC), summing to 23 s.", "BoltzTraP2, band interpolation and Boltzmann transport (6 atoms, 4 bands, 3,284 irreducible k-points): 39 s on 32 vCPUs (Intel Xeon).", "Together these used 41 vCPU-minutes."]}}